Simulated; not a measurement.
{"step": "CH3N(CH2)CH2CH(CH3)O* → CH3CH(O)CH2N(CH2)CH2* + H*", "face": "δ-Ni₂Si(100)", "about": "Part of a network of reactions for the thermal atomic layer deposition of Ni2Si on itself. The slab was cut from the crystal at rev-vdW-DF2's lattice (a = 5.016, b = 3.715, c = 7.040 Å), and is 6.9 Å thick, with its lowest 44% of atoms held and Ni outermost. In rev-vdW-DF2 it had the lowest surface energy, by only 1 to 3%, of 57 endings of 9 low-index faces that aren't polar, each in its smallest cell, at chemical potentials midway between those of the film's equilibria with its two neighbouring solids. In rev-vdW-DF2's tests of this slab with Cl, CO and an adatom, a finer k-mesh than the energies' moved an energy of adsorption by up to 0.007 eV (0.5%), a wider cell (where the site was the same) by 0.009 eV (0.7%), and more held layers by 0.07 eV (5.0%), where the percentages are of those energies' mean size. The film is taken to be this form of the crystal, though it may grow in another, or be amorphous.", "method": "Plane-wave PAW DFT in our DFT code. rev-vdW-DF2 made the structures and vibrations, from starts that learned potentials proposed, and r²SCAN+rVV10, optB88-vdW and RPBE are single points on those structures. optB88-vdW is close kin to rev-vdW-DF2, so their agreement shows little, and RPBE has no dispersion, so it binds large fragments too weakly. A star marks what is adsorbed. Each fragment is alone in its cell on a clean face, where a film that grows is crowded and rough. Energies are electronic, with no zero-point energy unless they say so. The slab is Ni48Si24, with its lowest 32 atoms held, in a cell of 1.05 nm² by 25 Å, with a dipole correction. Its k-mesh is 2×2 shifted for structures and 3×3 for energies, which are extrapolated from a Gaussian smearing of 0.2 eV. Each energy had a search for lower electronic states. rev-vdW-DF2's also tested for a magnet, and the other methods have spin only where it found one. Wavenumbers are with the slab held still, so by the reduced mass the stretch of a bond to one of its atoms is too low, by up to about half where that atom is much the lighter. Reactants and products are each at their lowest found, and apart, from runs that aren't among those timed here. Atoms count as bonded within 1.22 times the sum of their covalent radii plus 0.1 Å, and hollows of different stacking aren't told apart.", "search": "The learned potential PET-MAD began 18 scans and 40 guesses with the bonds half made, and refined the lowest, which it also tried at 24 other places. Another learned potential climbed from 32 copies of the lowest tops. DFT tried 2 of the lowest paths, and a lower one may exist. Moves between sites and conformers are taken to be faster than the step. One calculator jumped between all these structures, which is the likely cause of any warning on its trajectory's energy.", "known_errors": ["Against 15 barriers of small molecules on Ru, Rh, Ir and NiAl, derived from measurements (three are those of functionals that match molecular beams, one of them RPBE), the mean absolute error was 0.41 eV (46% of the mean size) in rev-vdW-DF2, 0.50 (55%) in r²SCAN+rVV10, 0.35 (39%) in optB88-vdW and 0.16 (18%) in RPBE. On average rev-vdW-DF2 put the 7 from the gas 0.56 eV (77%) too low, the 5 splittings on the surface 0.29 eV (31%) too low and the 3 recombinations 0.28 eV (22%) too high. In rev-vdW-DF2, 29 differences between them of over 0.2 eV (0.87 on average) were 58% off, and 86% had the right sign. So rev-vdW-DF2 missed our pass mark (0.2 eV and 25%, with differences under 50% off and 85% right in sign). RPBE met it. Trends between faces are barely tested. No measured case had a halogen, a precursor or a large ligand, or was on Mo or a silicide.", "A random 162 steps were searched again on PET-MAD alone, about three times as hard and from another seed. In rev-vdW-DF2 its top was over 0.1 eV lower (about 14% of a typical barrier) in 24, and that much higher in 11. Only 10 of the lower ones were converged saddles that lead to the products, and those were at most 0.5 eV lower.", "As a test of the program alone, VASP made r²SCAN+rVV10 single points on the same structures for 1099 steps of smaller fragments without spin. Its barriers differed from our DFT code's by a mean 0.004 eV (0.6% of their mean size), and by at most 0.03."], "outcome": "The top is a saddle that was converged on DFT's forces, with a negative curvature along its mode. DFT relaxations from its two sides gave the structures before and after it. Those could stop at 0.05 eV/Å, so either may be a shelf and no true minimum.", "top_above_the_reactants_eV": {"rev-vdW-DF2": 0.7, "r²SCAN+rVV10": 0.7, "optB88-vdW": 0.76, "RPBE": 0.72, "range": "0.06 eV, 8% of their mean size (0.06 eV without RPBE)"}, "reaction_energy_eV": {"rev-vdW-DF2": 0.16, "r²SCAN+rVV10": 0.19, "optB88-vdW": 0.2, "RPBE": 0.15, "range": "0.05 eV, 29% of their mean size (0.04 eV without RPBE)", "signs": "agree"}, "rates": {"about": "By transition-state theory, at kT/h over the highest in free energy of the top and the two sides, with no tunnelling, diffusion or count of equivalent paths. Where two fragments meet, a constant is per site, and is to be multiplied by both coverages. The adsorbate's atoms vibrate harmonically on a rigid slab, with imaginary modes and those under 50 cm⁻¹ raised to that, which understates the entropy of what is loosely bound.", "°C": [200, 300, 400], "forward": {"rev-vdW-DF2_zero_point_change_to_the_top_eV": -0.17, "rev-vdW-DF2_prefactor_over_the_top_at_300_°C_per_s": "5.4e+12", "log10_rate_constant_per_s": {"rev-vdW-DF2": [7.0, 8.0, 8.8], "r²SCAN+rVV10": [6.9, 8.0, 8.8], "optB88-vdW": [6.3, 7.5, 8.3], "RPBE": [6.8, 7.9, 8.7], "range": [0.7, 0.5, 0.5], "range_without_RPBE": [0.7, 0.5, 0.5]}}, "backward": {"rev-vdW-DF2_zero_point_change_to_the_top_eV": 0.0, "rev-vdW-DF2_prefactor_over_the_top_at_300_°C_per_s": "6.8e+12", "log10_rate_constant_per_s": {"rev-vdW-DF2": [7.0, 8.1, 8.8], "r²SCAN+rVV10": [7.3, 8.3, 9.0], "optB88-vdW": [6.8, 7.9, 8.7], "RPBE": [6.8, 7.9, 8.6], "range": [0.5, 0.4, 0.4], "range_without_RPBE": [0.5, 0.4, 0.3]}}}, "in_rev-vdW-DF2": {"apart": {"CH3N(CH2)CH2CH(CH3)O*": "C to 1 Ni; N to 1 Ni; O to 1 Ni and 1 Si", "CH3CH(O)CH2N(CH2)CH2*": "C to 1 Ni (×2); O to 1 Ni and 1 Si", "H*": "H to 2 Ni"}, "along_the_path": {"before": {"eV_against_the_top_on_the_structures_mesh": -0.57, "parting_C5–H7_Å": 1.16, "bonded": "C to 1 Ni; H to 1 Ni; O to 1 Ni and 1 Si"}, "top": {"eV_against_the_top_on_the_structures_mesh": 0.0, "parting_C5–H7_Å": 1.7, "bonded": "C to 1 Ni (×2); H to 1 Ni; O to 1 Ni and 1 Si"}, "after": {"eV_against_the_top_on_the_structures_mesh": -0.3, "parting_C5–H7_Å": 2.47, "bonded": "C to 1 Ni (×2); H to 1 Ni and 1 Si; O to 1 Ni and 1 Si"}}, "at_the_top": {"bonds_to_the_slab_Å": {"C1–Ni(s)": [2.02], "C5–Ni(s)": [2.18], "H7–Ni(s)": [1.5], "O18–Si(s)": [1.75], "O18–Ni(s)": [2.13]}, "own_bonds_Å": {"C1–N4": 1.41, "N4–C5": 1.4, "N4–C9": 1.45, "C9–C12": 1.53, "C12–C14": 1.52, "C12–O18": 1.44}, "bader_charge_e": -0.85, "bader_charges_e": {"C1": 0.24, "N4": -1.06, "C5": 0.28, "C9": 0.36, "C12": 0.47, "C14": 0.01, "O18": -1.28}, "work_function_eV": {"clean": 4.95, "with_it": 3.75}, "d_band_centre_of_the_bonded_atoms_when_clean_eV": -1.33, "largest_move_of_a_slab_atom_Å": 0.29, "wavenumbers_cm-1": "842i 74 90 123 140 169 195 230 255 305 353 393 440 451 457 510 556 591 674 720 834 861 897 910 962 1012 1041 1087 1099 1106 1119 1202 1282 1319 1320 1337 1355 1365 1408 1410 1421 1432 1443 1904 2891 2910 2941 2960 2980 2989 2991 3008 3047 3058", "structure_Å": "C1 0.00 0.00 1.94; H2 0.40 1.02 1.85; H3 0.67 -0.65 2.51; N4 -1.30 0.00 2.48; C5 -2.22 1.01 2.17; H6 -1.75 2.00 2.10; H7 -3.36 0.39 1.07; H8 -3.06 1.02 2.87; C9 -1.79 -1.25 3.03; H10 -2.59 -1.03 3.75; H11 -0.97 -1.74 3.57; C12 -2.34 -2.24 1.99; H13 -3.22 -1.80 1.47; C14 -2.75 -3.55 2.65; H15 -3.54 -3.38 3.40; H16 -1.88 -4.02 3.14; H17 -3.14 -4.25 1.89; O18 -1.31 -2.49 1.02; Ni(s) -0.02 -1.01 0.19; Ni(s) -2.72 1.30 0.07; Si(s) -1.63 -2.87 -0.65"}}, "run_times": ["a search for a fragment's poses with the learned potential PET-MAD (90 atoms): 544 s on 16 vCPUs (Intel Xeon).", "a search for a step's saddles with the learned potential PET-MAD (90 atoms): 554 s on 16 vCPUs (AMD EPYC).", "rev-vdW-DF2 search for a saddle and its ends in our DFT code, with the learned potential PET-MAD choosing the steps (90 atoms): 710 s on 16 vCPUs (AMD EPYC).", "rev-vdW-DF2 relaxation of a slab in our DFT code (72 atoms): 23 s on 16 vCPUs (AMD EPYC).", "rev-vdW-DF2 single point on a slab in our DFT code, with a search for lower electronic states, 3 runs (72 to 90 atoms): 17 to 269 s each on 16 vCPUs (AMD EPYC).", "r²SCAN+rVV10 single point on a slab in our DFT code, with a search for lower electronic states, 2 runs (72 to 90 atoms): 100 to 587 s each on 16 vCPUs (AMD EPYC, Intel Xeon).", "optB88-vdW single point on a slab in our DFT code, with a search for lower electronic states, 2 runs (72 to 90 atoms): 37 to 61 s each on 16 vCPUs (AMD EPYC).", "RPBE single point on a slab in our DFT code, with a search for lower electronic states, 2 runs (72 to 90 atoms): 30 to 57 s each on 16 vCPUs (AMD EPYC).", "searches for saddles and their ends with a learned potential, and not DFT (90 atoms): 18 s on one shared H100.", "rev-vdW-DF2 force constants of an adsorbate by finite differences in our DFT code, 3 runs (90 atoms): 499 to 2,045 s each on 16 vCPUs (AMD EPYC, Intel Xeon)."]}